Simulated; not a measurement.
{"material": "P6/mmm TaB₂(0001) on P-3m1 PtTe₂(0001)", "family": "joints between two conductors", "design": {"substrate": "PtTe2", "film": "TaB2", "fit": 1}, "method": "One abrupt interface between two stoichiometric slabs in vacuum, at 0 K, with the film strained to the substrate. Indices are on the axes of each space group's standard setting. Each crystal was relaxed beforehand in r²SCAN+rVV10 in VASP. The learned potential PET-MAD ranked its faces and endings, and with D3 chose the arrangement, and but for magnetic metals and some other magnets set the film's thinning and inner displacements and each slab's far face, which DFT holds as they are. r²SCAN+rVV10 in our DFT code (PAW, 480 eV, dipole correction) relaxed up to 6 Å on each side of the interface, and the same atoms of each slab alone, for up to three pairs of endings. The values are those of the pair with the highest work of separation less the cost of its two cuts, which is the potential's less what the bare slabs gain in DFT.", "check_against_measurements": {"summary": "The works were compared with published values for 30 pairs. The 6 pairs of solid elements, whose values rest on estimated surface energies, were 0.27 J/m² off (root mean square), but the 24 of a metal on a carbide, nitride or boride, mostly measured as liquid drops and then raised by 28% (the median by which the solid metals' calculated surface energies exceed their liquids' measured surface tensions), were 1.3 J/m² too high on average, and their differences hardly beat predicting none (1.15 against 1.26 J/m²). The work functions of 41 faces, nearly all of elements, were 0.31 eV off, and 0.11 eV too low on average. Works between other compounds, and the distance, are unchecked. About a fifth of the library was added after this comparison: most of its magnets, ordered alloys and semimetals, every crystal of over 24 atoms, and those with Pr, Nd or a noble gas.", "properties": {"work of separation": {"bar": "missed, with an error in a change of 1.18 J/m², against a bar of 0.45 and 1.44 for predicting no change", "least_change_taken_as_resolved": "1.45 J/m²"}, "contact potential": {"bar": "missed, with an error in a change of 0.41 eV, against a bar of 0.30 and 0.82 for predicting no change", "least_change_taken_as_resolved": "0.45 eV"}}}, "warnings": ["Nothing tests how far the two crystals would react in time, or whether this interface could be grown. Other faces, endings or oxygen contents can give very different values."], "substrate": {"formula": "PtTe2", "space_group": "P-3m1", "lattice_lengths_A": [4.042, 4.042, 5.304], "face": "(0001)", "cells_in_the_ending": 1, "outer_planes_before_relaxing": "Te, Pt at 1.4 Å, Te at 2.7 Å", "on_the_relaxed_bare_face": "each element's outermost atom lies at a depth of 0.0 Å for Te and 1.4 Å for Pt", "bare_work_function_eV": 4.48}, "film": {"formula": "TaB2", "space_group": "P6/mmm", "lattice_lengths_A": [3.082, 3.082, 3.31], "face": "(0001)", "cells_in_the_ending": 1, "outer_planes_before_relaxing": "Ta, B₂ at 1.7 Å", "on_the_relaxed_bare_face": "each element's outermost atom lies at a depth of 0.0 Å for Ta and 1.5 Å for B", "note": "The lattice lengths are the unstrained crystal's, and the bare levels the strained film's.", "bare_work_function_eV": 4.92}, "fit": "7 cells of TaB₂(0001) on 4 of PtTe₂(0001), with [1-540] along [11-20], in 56.6 Å² and 120 atoms; the film is strained by −0.9% and −0.9% in the plane and +0.9% along its normal", "values": {"work_of_separation_J_per_m2": 2.19, "shortest_distance_across_A": 2.69, "contact_potential_eV": 0.43}, "standard_errors": {}, "definitions": {"work_of_separation_J_per_m2": "The energy to part the interface into two relaxed slabs, with the film still strained.", "shortest_distance_across_A": "The shortest distance between an atom of the substrate and one of the film.", "contact_potential_eV": "The film's work function less the substrate's, on the bare faces that join."}, "search": ["the learned potential PET-MAD, with D3's dispersion, relaxed 32 placings of 2 pairs of endings, and has a work of separation of 2.28 J/m² for this one", "PtTe₂ ends, before relaxing and in one cell of its face, in Te, Pt at 1.4 Å, Te at 2.7 Å", "TaB₂ ends, before relaxing and in one cell of its face, in Ta, B₂ at 1.7 Å"], "other_endings": [], "bonding": "shortest distance across 2.69 Å (Ta–Te, the film's atom first); contacts within 1.17 times their covalent radii and 0.7 Å of both atoms' shortest: Ta–Te 14.1 per nm² at 2.69–3.45 Å", "structure": {"cell_A": [[8.085, 0.0, 0.0], [-4.042, 7.002, 0.0], [0.0, 0.0, 40.96]], "symbols": "Te Pt Te Te Pt Te Te Pt Te Te Pt Te Te Pt Te Te Pt Te Te Pt Te Te Pt Te Te Pt Te Te Pt Te Te Pt Te Te Pt Te B B Ta B B Ta B B Ta B B Ta B B Ta B B Ta B B Ta B B Ta B B Ta B B Ta B B Ta B B Ta B B Ta B B Ta B B Ta B B Ta B B Ta B B Ta B B Ta B B Ta B B Ta B B Ta B B Ta B B Ta B B Ta B B Ta B B Ta B B Ta", "substrate_atoms": 36, "positions_from_the_learned_potential_A": [[2.02, 1.16, 6.79], [4.04, 7.0, 8.18], [-0.0, 2.33, 9.54], [2.02, 1.17, 12.18], [0.0, 0.0, 13.55], [-0.0, 2.33, 14.91], [2.03, 1.2, 17.41], [0.03, 0.04, 18.79], [-0.05, 2.49, 20.34], [-0.0, 4.66, 6.79], [6.06, 3.5, 8.18], [-2.03, 5.83, 9.54], [-0.0, 4.67, 12.18], [-2.02, 3.5, 13.55], [-2.02, 5.83, 14.91], [0.02, 4.65, 17.41], [6.03, 3.52, 18.79], [-2.01, 5.84, 20.06], [6.06, 1.16, 6.79], [-0.0, 7.0, 8.18], [4.04, 2.33, 9.54], [6.06, 1.17, 12.18], [4.04, 0.0, 13.55], [4.04, 2.33, 14.91], [6.07, 1.17, 17.49], [0.02, 6.97, 18.78], [3.94, 2.2, 20.34], [4.04, 4.66, 6.79], [2.02, 3.5, 8.18], [2.02, 5.83, 9.54], [4.04, 4.67, 12.18], [2.02, 3.5, 13.55], [2.02, 5.83, 14.91], [4.03, 4.67, 17.42], [2.03, 3.5, 18.75], [2.19, 5.8, 20.34], [4.35, 1.5, 34.17], [3.77, 3.17, 34.16], [5.5, 2.83, 32.52], [4.34, 1.5, 30.87], [3.76, 3.17, 30.87], [5.5, 2.84, 29.22], [4.34, 1.5, 27.55], [3.77, 3.17, 27.55], [5.5, 2.83, 25.87], [4.35, 1.5, 24.23], [3.77, 3.16, 24.25], [5.5, 2.85, 22.68], [2.04, 3.5, 34.17], [1.46, 5.17, 34.16], [3.19, 4.83, 32.52], [2.03, 3.5, 30.87], [1.45, 5.17, 30.87], [3.19, 4.84, 29.22], [2.03, 3.5, 27.55], [1.46, 5.17, 27.55], [3.19, 4.84, 25.88], [2.03, 3.5, 24.26], [1.46, 5.18, 24.25], [3.2, 4.83, 22.74], [1.46, 0.5, 34.17], [0.88, 2.17, 34.16], [2.61, 1.83, 32.52], [1.45, 0.5, 30.87], [0.88, 2.17, 30.87], [2.61, 1.84, 29.22], [1.46, 0.5, 27.55], [0.88, 2.17, 27.55], [2.61, 1.83, 25.88], [1.44, 0.5, 24.26], [0.86, 2.17, 24.25], [2.6, 1.83, 22.74], [-0.27, 5.5, 34.17], [3.19, 0.16, 34.16], [0.88, 6.83, 32.52], [-0.28, 5.5, 30.87], [3.19, 0.17, 30.87], [0.88, 6.84, 29.22], [-0.28, 5.5, 27.55], [3.19, 0.17, 27.55], [0.88, 6.84, 25.88], [-0.28, 5.51, 24.26], [3.19, 0.17, 24.26], [0.86, 6.83, 22.68], [-0.85, 2.5, 34.17], [-1.43, 4.17, 34.16], [0.3, 3.83, 32.52], [-0.86, 2.5, 30.87], [-1.43, 4.17, 30.87], [0.3, 3.84, 29.22], [-0.85, 2.5, 27.55], [-1.43, 4.17, 27.55], [0.3, 3.83, 25.88], [-0.86, 2.5, 24.23], [-1.43, 4.17, 24.25], [0.31, 3.85, 22.74], [2.61, 6.5, 34.17], [6.08, 1.17, 34.16], [-0.28, 0.83, 32.52], [2.61, 6.5, 30.87], [6.07, 1.17, 30.87], [-0.28, 0.84, 29.22], [2.61, 6.5, 27.55], [6.08, 1.17, 27.55], [-0.29, 0.84, 25.88], [2.6, 6.51, 24.23], [6.07, 1.17, 24.21], [-0.27, 0.83, 22.68], [4.92, 4.5, 34.17], [4.34, 6.17, 34.16], [-2.01, 5.83, 32.52], [4.92, 4.5, 30.87], [4.34, 6.17, 30.87], [-2.01, 5.84, 29.22], [4.92, 4.5, 27.55], [4.34, 6.17, 27.55], [-2.01, 5.83, 25.89], [4.93, 4.49, 24.26], [4.34, 6.17, 24.26], [-2.01, 5.84, 22.74]], "relaxed_positions_A": [[2.02, 1.16, 6.79], [4.04, 7.0, 8.18], [-0.0, 2.33, 9.54], [2.02, 1.17, 12.18], [0.0, 0.0, 13.55], [0.0, 2.33, 14.91], [1.99, 1.18, 17.39], [0.02, 0.02, 18.75], [-0.04, 2.52, 20.32], [-0.0, 4.66, 6.79], [6.06, 3.5, 8.18], [-2.03, 5.83, 9.54], [0.0, 4.67, 12.18], [-2.02, 3.5, 13.55], [-2.02, 5.83, 14.91], [-0.02, 4.66, 17.39], [6.02, 3.51, 18.76], [-2.01, 5.84, 20.04], [6.06, 1.16, 6.79], [-0.0, 7.0, 8.18], [4.04, 2.33, 9.54], [6.06, 1.17, 12.18], [4.04, 0.0, 13.55], [4.04, 2.33, 14.91], [6.06, 1.16, 17.46], [-0.01, 6.98, 18.71], [3.91, 2.19, 20.31], [4.04, 4.66, 6.79], [2.02, 3.5, 8.18], [2.02, 5.83, 9.54], [4.04, 4.67, 12.18], [2.02, 3.5, 13.55], [2.02, 5.83, 14.91], [4.02, 4.66, 17.4], [2.0, 3.5, 18.68], [2.2, 5.76, 20.33], [4.36, 1.49, 34.2], [3.78, 3.16, 34.2], [5.51, 2.83, 32.56], [4.36, 1.5, 30.91], [3.78, 3.16, 30.91], [5.51, 2.83, 29.25], [4.36, 1.5, 27.58], [3.78, 3.16, 27.58], [5.52, 2.83, 25.93], [4.36, 1.5, 24.24], [3.79, 3.16, 24.25], [5.52, 2.83, 22.65], [2.05, 3.49, 34.2], [1.47, 5.16, 34.2], [3.2, 4.83, 32.56], [2.05, 3.5, 30.91], [1.47, 5.16, 30.91], [3.2, 4.83, 29.25], [2.05, 3.5, 27.58], [1.47, 5.16, 27.58], [3.21, 4.83, 25.94], [2.05, 3.49, 24.25], [1.48, 5.18, 24.25], [3.22, 4.83, 22.72], [1.47, 0.49, 34.2], [0.9, 2.16, 34.2], [2.63, 1.83, 32.56], [1.47, 0.5, 30.91], [0.89, 2.16, 30.91], [2.63, 1.83, 29.25], [1.47, 0.5, 27.58], [0.89, 2.16, 27.58], [2.62, 1.83, 25.94], [1.46, 0.49, 24.26], [0.89, 2.17, 24.25], [2.62, 1.82, 22.72], [-0.26, 5.5, 34.2], [3.21, 0.16, 34.2], [0.89, 6.83, 32.56], [-0.26, 5.5, 30.91], [3.2, 0.16, 30.91], [0.89, 6.83, 29.25], [-0.26, 5.5, 27.58], [3.2, 0.16, 27.58], [0.9, 6.84, 25.93], [-0.26, 5.51, 24.26], [3.2, 0.17, 24.26], [0.89, 6.83, 22.65], [-0.84, 2.49, 34.2], [-1.41, 4.16, 34.2], [0.32, 3.83, 32.56], [-0.84, 2.5, 30.91], [-1.42, 4.16, 30.91], [0.32, 3.83, 29.25], [-0.84, 2.5, 27.58], [-1.42, 4.16, 27.58], [0.32, 3.83, 25.93], [-0.84, 2.48, 24.23], [-1.41, 4.16, 24.25], [0.32, 3.84, 22.72], [2.63, 6.5, 34.2], [6.09, 1.16, 34.2], [-0.26, 0.83, 32.56], [2.63, 6.5, 30.91], [6.09, 1.16, 30.91], [-0.26, 0.83, 29.25], [2.63, 6.5, 27.58], [6.09, 1.16, 27.58], [-0.27, 0.83, 25.94], [2.62, 6.5, 24.24], [6.09, 1.16, 24.22], [-0.26, 0.82, 22.65], [4.94, 4.5, 34.2], [4.36, 6.16, 34.2], [-1.99, 5.83, 32.56], [4.94, 4.5, 30.91], [4.36, 6.16, 30.91], [-1.99, 5.83, 29.25], [4.94, 4.5, 27.58], [4.36, 6.16, 27.58], [-1.99, 5.83, 25.94], [4.95, 4.49, 24.26], [4.36, 6.16, 24.26], [-1.99, 5.83, 22.72]], "largest_force_eV_per_A": 0.028}, "run_times": ["structure search with the learned potential PET-MAD and D3 (120 atoms): 182 s on 16 vCPUs (AMD EPYC).", "r²SCAN+rVV10 relaxation of a slab in our DFT code, 3 runs (36 to 120 atoms): 48 to 298 s each on 16 vCPUs (Intel Xeon).", "r²SCAN+rVV10 single point of a slab in our DFT code, 3 runs (36 to 120 atoms): 150 to 572 s each on 16 vCPUs (Intel Xeon)."]}